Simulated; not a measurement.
{"formula": "Cu2ZnGeSe4", "space_group": "I-4", "property": "relaxed structure and ground state", "method": {"name": "r²SCAN+D3", "program": "dft", "in_general": "The crystal is relaxed with density functional theory in a plane-wave PAW code, using r²SCAN+D3, with spin. That is r²SCAN, a meta-GGA functional, with the D3(BJ) correction for dispersion forces. DFT starts from a learned potential's guess (PET-MAD or PET-OMat) where that lies near the starting structure, and from the starting structure too where the guess goes far. A few collinear magnetic orders are tried wherever a moment survives, and the relaxation keeps the starting symmetry unless such an order lowers it. All this is at 0 K, for perfectly ordered crystals, without zero-point energy, spin–orbit coupling or a Hubbard U. D3 adds an attraction between pairs of atoms, whose strength goes by their elements and their numbers of neighbours. It is used with Becke–Johnson damping and without its three-body term. D4 has one, but its pair terms differ too, since they depend on charges and have other fitted numbers. In the binding between layers, chains or molecules, that difference outweighed the triples in about half of 38 crystals that we compared. For some elements the pairs' strength can change abruptly with the number of neighbours, which put steps of up to 75 meV per atom in the energies of their measured crystals as we scaled the cells. Such steps turned up with Cr, Mn, Fe, Co, Ni, Ge, Mo, Tc, Ru, Pd, In, Sn, W, Re, Tl and Pb, though seldom with some of them."}, "notes": ["The dispersion term of r²SCAN+D3 can change abruptly with an atom's number of neighbours. As we scaled measured crystals' cells, this put steps of up to 5 meV per atom in the energies of some with Ge. We didn't check this crystal or its elements' references for such a step. One could make its cell and energy wrong."], "structure": {"cell": {"a": 5.567, "c": 11.043}, "sites": [["Cu", "2a", 0, 0, 0], ["Cu", "2c", 0, 0.5, 0.25], ["Zn", "2b", 0, 0, 0.5], ["Ge", "2d", 0, 0.5, 0.75], ["Se", "8g", 0.2459, 0.2455, 0.1255]], "relaxed_in": "r²SCAN+D3", "starting_structure": "a calculated one from the Open Quantum Materials Database", "before_relaxation": {"space_group": "I-4", "cell": {"a": 5.679, "c": 11.235}, "sites": [["Cu", "2a", 0, 0, 0], ["Cu", "2c", 0, 0.5, 0.25], ["Zn", "2b", 0, 0, 0.5], ["Ge", "2d", 0, 0.5, 0.75], ["Se", "8g", 0.2434, 0.2463, 0.1252]]}}, "values": {"volume_Å3_per_atom": 21.39, "density_g_per_cm3": 5.64, "formation_energy_eV_per_atom": -0.418, "band_gap_eV": 0.37, "least_direct_gap_eV": 0.37, "magnetic_order": "none"}, "notes_on_the_results": {"notes": ["Relaxed Cu₂ZnGeSe₄: space group I-4, 8 atoms in the primitive cell, 21.39 Å³ per atom, 5.64 g/cm³", "Neighbours: Cu1 has 4 Se at 2.38 Å [CuSe₄ tetrahedron]. Cu2 has 4 Se at 2.40 Å [CuSe₄ tetrahedron]. Zn has 4 Se at 2.44 Å [ZnSe₄ tetrahedron]. Ge has 4 Se at 2.40 Å [GeSe₄ tetrahedron]. Se has 2 Cu at 2.38 and 2.40 Å, 1 Ge at 2.40 Å and 1 Zn at 2.44 Å. The shortest Cu–Cu distance is 3.92 Å, Cu–Zn 3.92 Å, Cu–Ge 3.92 Å and Zn–Ge 3.92 Å.", "Formation energy: −0.418 eV per atom, from fcc Cu (space group Fm-3m), hcp Zn (space group P6_3/mmc), Ge (space group Fd-3m) and trigonal Se (space group P3_121).", "Magnetism: no moments survive from a start with parallel spins.", "Band gap (r²SCAN+D3): 0.37 eV, direct, at Γ."]}, "run_times": {"this_calculation": ["The learned potential PET-MAD, first guess at the structure, which DFT may not use (8 atoms): 13 s on 4 vCPUs (AMD EPYC).", "r²SCAN+D3 single point, 5 runs (8 atoms): from 5 s (75 k-points, light settings) to 17 s (256 k-points) on 4 vCPUs (AMD EPYC), summing to 52 s.", "r²SCAN+D3 relaxation (8 atoms, 5×5×5 k-mesh, 5 steps): 21 s on 4 vCPUs (AMD EPYC).", "r²SCAN+D3 single point with band energies, 3 runs (8 atoms, 128 k-points): from 7 s (bands at 3 k-points) to 28 s (bands at 126 k-points) on 4 vCPUs (AMD EPYC), summing to 43 s.", "s-dftd3, D3 dispersion energies at several volumes (8 atoms): 1 s on 4 vCPUs (AMD EPYC).", "Together these used 8.7 vCPU-minutes."]}}